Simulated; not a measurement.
{"formula": "Rb3AuSn4", "space_group": "Pmmn", "property": "spin–orbit splittings at the band edges", "method": {"name": "r²SCAN with spin–orbit coupling", "program": "dft", "known_error": "In our tests on 11 semiconductors with no atom heavier than tellurium, r²SCAN's split-off energies were typically 5% under the measured ones (in Carrier and Wei, arXiv:cond-mat/0403409), while its gaps are usually too narrow, and its spin splittings have had only one test against measurement (Sakano et al., arXiv:1205.3005)."}, "notes": ["The bands, and so the gap, were made self-consistent with spin–orbit coupling, with no atom moved.", "The crystal has an inversion, which with time reversal keeps every level twofold, so no band's spins are split.", "Coordinates of k are in the reciprocal axes of the conventional cell.", "The remaining notes are on the crystal's structure and ground state.", "In an intermetallic compound, boride, carbide or silicide of a transition metal, the gap in r²SCAN can be too wide as well as too narrow."], "values": {"r²SCAN_gap_without_the_coupling_eV": 0.79, "r²SCAN_gap_with_the_coupling_eV": 0.76, "valence_top_at": "Γ", "conduction_bottom_at": "near k = (0.5, 0.49, 0)", "valence_spin_splitting_meV": 0, "valence_spin_splitting_coefficient_α_eV_Å": 0, "conduction_spin_splitting_meV": 0, "conduction_spin_splitting_coefficient_α_eV_Å": 0}, "structure": {"origin_choice": 2, "cell": {"a": 7.263, "b": 13.219, "c": 6.625}, "sites": [["Rb", "2a", 0.25, 0.25, 0.0577], ["Rb", "4e", 0.25, 0.0075, 0.669], ["Au", "2b", 0.25, 0.75, 0.8137], ["Sn", "4e", 0.25, 0.6328, 0.1658], ["Sn", "4f", 0.5358, 0.25, 0.5394]], "relaxed_in": "r²SCAN", "starting_structure": "a calculated one from the Materials Project"}, "ground_state": {"method": "r²SCAN", "program": "dft", "energy_above_hull_meV_per_atom": 0, "magnetic_order": "none"}, "notes_on_the_results": {"notes": ["Without the coupling, neither edge is a threefold level that lies clear of the other bands, so no split-off energy is given."]}, "run_times": {"this_property": ["r²SCAN+SOC single point with band energies (16 atoms, 24 k-points, with a search for the band edges over many further k-points): 50 s on 16 vCPUs (AMD EPYC)."]}}